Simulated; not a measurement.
{"formula": "Hf2AlGe", "space_group": "P2_1/m", "property": "optical response and colour of a metal", "method": {"name": "r²SCAN", "program": "dft", "known_error": "In our tests on 21 metals, its reflectance near 633 nm missed the measured one by 4 percentage points in the median, but by 19 to 28 in copper, TiN and AuAl₂, and in an earlier test by 38 in VN."}, "notes": ["The spectrum is that of independent particles, without local fields or spin–orbit coupling. The free electrons' damping isn't calculated, but taken as 0.1 eV. The transitions between bands are smeared by 0.1 eV, and their lifetimes, which would smooth peaks and dips, are left out.", "A reflectance is a flat surface's at normal incidence, and the colour is that of its mirror reflection in daylight. They and ε are means over polarisations. The film is free-standing and has that mean ε, and the sunlight is AM1.5G. The sphere is far smaller than the wavelength, and a value for a range is a mean over photon energy.", "The lowest plasmon is taken as the first energy at which ε₁ rises through zero with an ε₂ under 2, or under 5 if that zero is sharp. The strongest peak of energy loss can lie far higher. Over 8 eV ε₁ often grazes zero, so the plasmon can be many eV wide, and another zero could have counted. Its energy hasn't been tested against measurement."], "structure": {"cell": {"a": 5.403, "b": 3.802, "c": 7.675, "beta": 110.35}, "sites": [["Hf", "2e", 0.2112, 0.25, 0.4242], ["Hf", "2e", 0.7236, 0.25, 0.9302], ["Al", "2e", 0.6237, 0.25, 0.2899], ["Ge", "2e", 0.1321, 0.25, 0.7927]], "relaxed_in": "r²SCAN", "starting_structure": "a calculated one from the Alexandria database"}, "values": {"unscreened_plasma_energy_of_free_electrons_eV": 3.89, "least_unscreened_plasma_energy_over_polarisations_eV": 2.95, "polarisation_of_plasmon_and_onset": "in the direction in which the crystal conducts best", "lowest_plasmon_eV": 17.64, "interband_onset_eV": null, "reflectance_percent": {"450 nm": 46, "550 nm": 48, "633 nm": 47, "650 nm": 47}, "permittivity_at_633_nm": {"ε1": 6.4, "ε2": 18}, "interband_ε2": {"0.5 eV": 24, "0.75 eV": 20, "1 eV": 19, "1.25 eV": 20, "1.5 eV": 20, "2 eV": 18, "3 eV": 15, "5 eV": 11}, "colour_CIELAB": {"L*": 75, "a*": -1, "b*": 2, "C*": 2}, "sunlight_absorbed_by_an_opaque_piece_percent": 49, "daylight_through_a_10_nm_film_percent": 25, "width_of_hyperbolic_range_eV": 0.0, "absorption_of_a_small_sphere_in_water_um2_per_um3": {"400 to 700 nm": 13, "700 to 1350 nm": 6.0}, "mean_interband_ε2_from_800_to_2500_nm": 20}, "ground_state": {"method": "r²SCAN", "program": "dft", "energy_above_hull_meV_per_atom": 53, "magnetic_order": "none"}, "notes_on_the_results": {"notes": ["The free electrons' plasma energy is 3.89 eV (5.1 along b, 3.3 along a and 2.9 perpendicular to the ab plane). The plasmon is given for light polarised in the direction in which the crystal conducts best. That polarisation's ε₁ first rises through zero at 1.22 eV, but with an ε₂ of 13 that is too damped to count as a plasmon. The lowest zero that is sharp, or has little loss, is the plasmon at 17.64 eV.", "For light polarised in the direction in which the crystal conducts best, the ε₂ of the transitions between bands is already over 1 at 0.3 eV, the lowest energy that is looked at, so no onset is given. A clear window, in which it stays under 1 just above the plasmon, is looked for only where the plasmon lies under 5 eV.", "At 633 nm, depending on the polarisation, the reflectance runs from 42 to 50%, a contrast of 8 points.", "The absorption of a small sphere of it in water has no strong, clear peak between 0.5 and 5 eV, but rises to 42 μm² per μm³ by 5 eV. The sphere's plasmon needs ε₁ near −3.5 and a small ε₂.", "From 4.38 eV to 5.07 eV, ε₁ is negative for one polarisation and positive for another, and that is the widest of several such stretches. But to count as hyperbolic it has to be larger in size than ε₂ in both, and no such range is 0.05 eV wide. Within that stretch it comes nearest at 4.68 eV, where ε is −1.0 + 11i at 41° from c and 2.2 + 11i at 20° from a."]}, "run_times": {"this_property": ["r²SCAN single point with independent-particle optics (8 atoms, 420 k-points, 210-point k-mesh for the optics, 134 bands, k·p interpolation between the k-points): 2.0 min on 4 vCPUs (AMD EPYC)."]}}